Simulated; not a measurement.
{"formula": "LaMoO4", "space_group": "I4_1/a", "property": "dielectric response", "method": {"name": "r²SCAN+U (U = 2.7 eV on Mo) finite displacements for the vibrations and the Born charges, by forces and Berry phases, and HSE06 perturbation theory for the electronic permittivity, at 0 K, in its magnetic order", "program": "dft", "known_error": "In our tests of this method on magnetic insulators in which HSE06 gave a value, most of them with a U, the electronic permittivity was typically 5% from the measured one (12 crystals, whose mean errors reached 10%), and the static one typically 7% (15, many measured at room temperature, whose mean errors reached 21%), but no tested crystal had a moment on a 4d or 5d metal."}, "notes": ["Perturbation theory here doesn't take r²SCAN with spin, so the electronic permittivity is HSE06's, on the same structure.", "The indices and the reflectance, at normal incidence, hold well below the gap and above the vibrations, and the polarisability is by Clausius and Mossotti's relation. A single permittivity is a mean over directions, and the single index and the reflectance follow from the mean electronic permittivity. The principal indices are listed lowest first, and the birefringence is their spread.", "Tensors have x along a and y in the plane of a and b, and a Born tensor is that of the atom at its site's listed position, with a row for each direction of the field.", "The listed frequencies are harmonic, at Γ and transverse, with each degenerate set given once. Stability away from Γ wasn't calculated.", "The remaining notes are on the crystal's structure and ground state.", "The gap in r²SCAN+U may be too narrow, but a U on Mo or W can also open a gap in a crystal that is really a metal.", "r²SCAN+U can choose the wrong magnetic order, or give one to a crystal that really has none.", "A U can give moments to a compound with one d electron that really has none, as it does the metal SrVO₃, and VO₂, whose ions really pair."], "caution": "Some of these results are doubtful; see the notes after them.", "structure": {"origin_choice": 2, "cell": {"a": 5.411, "c": 11.665}, "sites": [["La", "4a", 0, 0.25, 0.125], ["Mo", "4b", 0, 0.25, 0.625], ["O", "16f", 0.1552, 0.0019, 0.2963]], "relaxed_in": "r²SCAN+U (U = 2.7 eV on Mo)", "starting_structure": "a calculated one from the Alexandria database"}, "values": {"static_permittivity": 21.7, "electronic_permittivity": 4.44, "ionic_permittivity": 17.3, "refractive_index": 2.11, "principal_refractive_indices": [2.088, 2.115, 2.115], "birefringence": 0.028, "reflectance_below_the_gap": 0.127, "electronic_polarisability_Å3_per_formula_unit": 10.9, "static_permittivity_tensor": [[17.4, 0, 0], [0, 17.4, 0], [0, 0, 30.3]], "electronic_permittivity_tensor": [[4.47, 0, 0], [0, 4.47, 0], [0, 0, 4.36]], "born_charges_e": [{"site": "La", "mean": 4.7, "tensor": [[4.86, 0.17, 0], [-0.17, 4.86, 0], [0, 0, 4.38]]}, {"site": "Mo", "mean": 5.02, "tensor": [[4.97, -0.15, 0], [0.15, 4.97, 0], [0, 0, 5.12]]}, {"site": "O", "mean": -2.43, "tensor": [[-2.12, -1.04, 0.3], [-1.03, -2.8, 0.86], [0.45, 1.12, -2.38]]}], "infrared_active_frequencies_cm-1": [94, 140, 164, 186, 310, 374, 599, 661], "permittivity_that_each_adds": [3.91, 4.53, 3.66, 1.51, 1.08, 0.47, 0.62, 1.5], "other_optical_frequencies_cm-1": [73, 114, 147, 165, 183, 250, 274, 293, 296, 357, 377, 459, 655, 671, 790, 814], "highest_polar_longitudinal_frequency_cm-1": 830}, "ground_state": {"method": "r²SCAN+U", "program": "dft", "energy_above_hull_meV_per_atom": 24, "magnetic_order": "ferromagnetic", "kind_of_order_is_decided_in_this_method": false}, "notes_on_the_results": {"notes": ["Of the 17.3 that the ions add to the mean permittivity, 4.53 comes from the vibration at 140 cm⁻¹ (kinetic energy 84% O and 16% La), 3.92 from that at 94 cm⁻¹ (47% Mo and 44% O) and 3.66 from that at 164 cm⁻¹ (49% O and 43% La). The polar vibrations' mean frequency, weighted by what each adds and taken over inverse squares, is 141 cm⁻¹.", "The lowest optical vibration's kinetic energy is 67% Mo, 17% La and 17% O, and the highest one's 100% O.", "Where the gap without exact exchange is narrow or closed, as it is here, HSE06's electronic permittivity can be far off.", "The structure's symmetry forbids piezoelectricity.", "For comparison, the crystal was relaxed again and calculated wholly in PBEsol, with a U of 4.38 eV on Mo. Its volume there is 2.3% smaller. Its gap on the k-mesh is then 1.18 eV. That gives a mean electronic permittivity of 5.25 and no firm static one, with the lowest vibration at 40 cm⁻¹. That relaxation, and any run in PBEsol with phonons or Berry phases, count in this record's times, but not in its values.", "The remaining notes are on the crystal's structure and ground state.", "Another structure of this formula, one from Alexandria in space group C2/c, lies 14 meV per atom below the crystal.", "The magnetic order is undecided, since the lowest states are too close to rank with confidence.", "The gap depends on the order: in r²SCAN+U and on the same k-points, another state, with opposed spins and no net moment, has a gap that is 0.09 eV wider."]}, "run_times": {"this_property": ["r²SCAN+U finite-difference Γ-point phonons with their ground state (12 atoms, 128 k-points, spin-polarised): 1.9 min on 16 vCPUs (AMD EPYC).", "r²SCAN+U single point with Berry-phase polarisation, 11 runs (12 atoms, 7×7×7 k-mesh, spin-polarised): 10 to 50 s each on 16 vCPUs (AMD EPYC), summing to 6.2 min.", "HSE06 single point (12 atoms, 4×4×4 k-mesh, spin-polarised): 88 s on 16 vCPUs (AMD EPYC).", "HSE06 DFPT permittivity and Born charges with their ground state (12 atoms, 4×4×4 k-mesh, further k-points of its own for the field's response, spin-polarised): 2.7 min on 32 vCPUs (AMD EPYC).", "PBEsol+U single point, 5 runs (12 atoms, spin-polarised): from 6 s (32 k-points, light settings) to 15 s (245 k-points) on 4 vCPUs (AMD EPYC), summing to 45 s.", "PBEsol+U search for the lowest filling of the orbitals, 2 runs (12 atoms, 16 k-points, spin-polarised, light settings): 4 to 30 s each on 4 vCPUs (AMD EPYC).", "PBEsol+U relaxation (12 atoms, 75 k-points, spin-polarised, 6 steps): 16 s on 4 vCPUs (AMD EPYC).", "PBEsol+U single point with band energies (12 atoms, 245 k-points, bands at 82 k-points, spin-polarised): 10 s on 16 vCPUs (AMD EPYC).", "PBEsol+U single point with band energies (12 atoms, 245 k-points, bands at 23 k-points, spin-polarised): 18 s on 4 vCPUs (AMD EPYC).", "PBEsol+U DFPT Γ-point phonons, permittivity and Born charges with their ground state (12 atoms, 128 k-points, further k-points of its own for the field's response, spin-polarised): 84 s on 16 vCPUs (AMD EPYC).", "PBEsol+U DFPT Γ-point phonons with their ground state (12 atoms, 600 k-points, spin-polarised): 2.3 min on 16 vCPUs (AMD EPYC).", "Together these used 5.2 vCPU-hours."]}}